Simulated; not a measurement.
{"formula": "Sr2MgIn", "space_group": "Fm-3m", "property": "orbital make-up of the electronic states", "method": {"name": "r²SCAN, with Löwdin's projections of the states", "program": "our DFT code", "known_error": "In our tests on 61 crystals, our DFT code and VASP agreed within 0.05 eV on a centre and 1 point on a share nine times in ten, but another choice of orbitals often changes a share by 10 to 60% of itself, and typically moves a centre by 0.1 eV, or by 0.3 for an early metal's d and 0.7 for a metal's p."}, "notes": ["Our DFT code projects the states on free atoms' orbitals, made orthogonal by Löwdin's method, and our own script averages over energy, so counts and shares are approximate.", "A shell's centre is the mean energy of the middle 80% of its filled states, over all its element's atoms, and its marks are the means around their 10% and 90% points. Its count includes its share of the bonds, so a formally empty shell has one too.", "Energies are from the Fermi level, and states are counted down to −17 eV. A shell may have gaps between its marks, so its centre is a mean and needn't be a level. Weight in a distant band can pull a mark far out, and the centre too.", "Densities of states are of both spins, and are converged to about 5%, except beside narrow peaks and in dips. Those at the Fermi level are averaged over about 0.1 eV, so beside a steep edge they take in its tail.", "The rest of the states lies in shells that aren't named, such as most elements' outer s, or in no orbital, as between the atoms. Most metals' empty p shells aren't projected on, so their neighbours' counts and shares take in part of that weight.", "The empty d shell of Sr is projected on for the shares, and not for the counts.", "The d shell of Sr is wide enough to take in part of the neighbours' states, so its weight at the Fermi level can be too high.", "These states are calculated without spin–orbit coupling, which would split In 5p."], "structure": {"cell": {"a": 8.203}, "sites": [["Sr", "8c", 0.25, 0.25, 0.25], ["Mg", "4a", 0, 0, 0], ["In", "4b", 0.5, 0.5, 0.5]], "relaxed_in": "r²SCAN", "starting_structure": "a calculated one from the Materials Project"}, "values": {"filled_shells": {"In 5s": {"electrons_per_atom": 1.6, "centre_eV": -5.05, "lower_mark_eV": -5.6, "upper_mark_eV": -3.1}, "In 5p": {"electrons_per_atom": 3.5, "centre_eV": -0.99, "lower_mark_eV": -2.7, "upper_mark_eV": -0.2}}, "states_at_the_fermi_level_per_eV_per_atom": 0.65, "mean_states_per_eV_per_atom_in_ranges_from_the_fermi_level": {"−1.5 to 0 eV": 0.72, "−0.3 to 0 eV": 0.64, "0 to 0.3 eV": 0.56, "0 to 1.5 eV": 0.54}, "shares_at_the_fermi_level_percent": {"Sr 4d": 46, "In 5p": 38, "In 5s": 1, "the rest": 15}, "states_at_the_fermi_level_per_eV_per_atom_of_its_element": {"Sr 4d": 0.6, "In 5s": 0.024, "In 5p": 0.99}}, "ground_state": {"method": "r²SCAN", "program": "our DFT code", "energy_above_hull_meV_per_atom": 36, "magnetic_order": "none"}, "notes_on_the_results": {"notes": ["Within 1.5 eV of the Fermi level the density of states, per eV and atom and averaged over about 0.1 eV, is highest (1.19) at −0.80 eV. It stays above half of that from −1.03 to +0.13 eV. Within 1.5 eV of the Fermi level it is lowest (0.20) at +0.45 eV.", "The remaining notes are on the crystal's structure and ground state.", "The crystal lies 36 meV per atom above another structure of this formula, one built by analogy with a form of Ba₂MgIn, in space group Cmcm."]}, "run_times": {"this_property": ["Our DFT code, r²SCAN single point with density of states, 2 runs (4 atoms, 8×8×8 k-mesh, 14×14×14 k-mesh for the density of states): 15 to 16 s each on 4 vCPUs (AMD EPYC).", "Of these, the runs added for the analysis of the shells (methods run: r²SCAN) used 60 vCPU-seconds.", "Of these, the runs added for the analysis of the Fermi level (methods run: r²SCAN) used 64 vCPU-seconds.", "A calculation may also rest on runs that weren't added for it."]}}